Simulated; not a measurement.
{"formula": "CoRuO4", "space_group": "I4_1md", "property": "electric field gradients and quadrupole couplings", "method": {"name": "r²SCAN+U (U = 2.3 eV on Co)", "program": "dft", "known_error": "In our tests on 74 crystals, none a known magnet or with a U, 83 quadrupole couplings lay typically 10% from the measured ones, but small ones can be far off, and in four salts with nearly degenerate d orbitals Fe's Mössbauer splittings were mostly 1.6 to 3 times too large."}, "notes": ["The gradients are for atoms at rest. Vzz is the tensor's principal value of largest size. A coupling is the size of eQVzz/h, for the isotope's tabulated quadrupole moment Q (Stone, IAEA, INDC(NDS)-0833, 2021). A site's number counts its element's sites in the structure's order.", "The gradients are those of the magnetic state, whose order, uneven filling of the orbitals or slight distortion can give a site a gradient or an asymmetry that the structure's symmetry forbids. Where it makes a site's atoms differ, the largest is given. An NQR line leaves out the hyperfine field of that order, which would split it.", "The remaining notes are on the crystal's structure and ground state.", "r²SCAN+U can choose the wrong magnetic order, or give one to a crystal that really has none."], "caution": "Some of these results are doubtful; see the notes after them.", "values": {"sites": {"Co": {"Vzz_1e21_V_per_m2": -2.21, "asymmetry": 0.64, "Vzz_axis": "at right angles to c (towards a neighbouring O)", "isotope": "59Co", "quadrupole_coupling_size_MHz": 22.4, "highest_NQR_line_MHz": 4.6}, "Ru": {"Vzz_1e21_V_per_m2": 15.0, "asymmetry": 0.91, "isotope": "101Ru", "quadrupole_coupling_size_MHz": 167, "highest_NQR_line_MHz": 44.9}, "O1": {"Vzz_1e21_V_per_m2": -6.25, "asymmetry": 0.47, "isotope": "17O", "quadrupole_coupling_size_MHz": 3.87, "highest_NQR_line_MHz": 1.12}, "O2": {"Vzz_1e21_V_per_m2": -3.41, "asymmetry": 0.81, "isotope": "17O", "quadrupole_coupling_size_MHz": 2.11, "highest_NQR_line_MHz": 0.576}}}, "structure": {"cell": {"a": 6.226, "c": 5.913}, "sites": [["Co", "4a", 0, 0, 0], ["Ru", "4a", 0, 0, 0.4951], ["O", "8b", 0, 0.1953, 0.2446], ["O", "8b", 0, 0.1951, 0.755]], "relaxed_in": "r²SCAN+U (U = 2.3 eV on Co)", "starting_structure": "a calculated one from the Alexandria database"}, "ground_state": {"method": "r²SCAN+U", "program": "dft", "energy_above_hull_meV_per_atom": 37, "magnetic_order": "ferromagnetic"}, "notes_on_the_results": {"notes": ["By Löwdin's projections, Co's d orbitals hold 7.23 electrons, and dxy + dx²−y² − (dxz + dyz)/2 − dz² is −0.05, with z along the axis of Vzz. These counts move charge from anions to cations, so they compare only between sites with like neighbours, and to about 0.03 electron. A positive imbalance makes Vzz more positive, but uneven p orbitals, which aren't counted, often outweigh it.", "At Ru, O1 and O2, a coarser mesh of k-points may change the gradient by up to a quarter, or by 0.04 × 10²¹ V/m² where it is small.", "Where the asymmetry is near 1, Vzz's sign and axis say little.", "The remaining notes are on the crystal's structure and ground state.", "Another structure of this formula, one from our own calculations in space group Cmmm, lies 8 meV per atom below the crystal.", "The crystal comes out as a metal with its U, which suits insulators: a U favours moments, and an order of charges or orbitals that would open a gap can be missed.", "The ground state leaves out spin–orbit coupling, which is strong on Ru, and can change or remove the moments, and with them the order and any gap."]}, "run_times": {"this_property": ["r²SCAN+U single point with electric field gradients, 2 runs (12 atoms, spin-polarised): 32 s (768 k-points) and 48 s (12×12×12 k-mesh) on 16 vCPUs (AMD EPYC).", "r²SCAN+U single point (12 atoms, 768 k-points, spin-polarised): 53 s on 16 vCPUs (Intel Xeon).", "Together these used 35 vCPU-minutes."]}}